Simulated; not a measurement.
{"formula": "ZnFeO(PO4)", "space_group": "Cc", "property": "dielectric response", "method": {"name": "r²SCAN+U (U = 2.5 eV on Fe) finite displacements for the vibrations and the Born charges, by forces and Berry phases, and HSE06 perturbation theory for the electronic permittivity, at 0 K, in its magnetic order", "program": "dft", "known_error": "In our tests of this method on magnetic insulators in which HSE06 gave a value, most of them with a U, the electronic permittivity was typically 5% from the measured one (12 crystals, whose mean errors reached 10%), and the static one typically 7% (15, many measured at room temperature, whose mean errors reached 21%)."}, "notes": ["Perturbation theory here doesn't take r²SCAN with spin, so the electronic permittivity is HSE06's, on the same structure.", "The indices and the reflectance, at normal incidence, hold well below the gap and above the vibrations, and the polarisability is by Clausius and Mossotti's relation. A single permittivity is a mean over directions, and the single index and the reflectance follow from the mean electronic permittivity. The principal indices are listed lowest first, and the birefringence is their spread.", "Tensors have x along a and y in the plane of a and b, and a Born tensor is that of the atom at its site's listed position, with a row for each direction of the field. An element's sites are numbered in the structure's order.", "The listed frequencies are harmonic, at Γ and transverse, with each degenerate set given once. Stability away from Γ wasn't calculated.", "The static permittivity is for a cell that keeps its shape, so it leaves out any part from a piezoelectric strain.", "The remaining notes are on the crystal's structure and ground state.", "In our tests on oxides, the gap in r²SCAN with a U missed measured ones by 0.5 eV on average, and was about as often too wide as too narrow.", "r²SCAN+U can choose the wrong magnetic order, or give one to a crystal that really has none."], "values": {"static_permittivity": 16.1, "electronic_permittivity": 3.55, "ionic_permittivity": 12.5, "refractive_index": 1.89, "principal_refractive_indices": [1.767, 1.873, 2.008], "birefringence": 0.241, "reflectance_below_the_gap": 0.094, "electronic_polarisability_Å3_per_formula_unit": 10.2, "static_permittivity_tensor": [[15.8, 0, -2.4], [0, 8.68, 0], [-2.4, 0, 23.8]], "electronic_permittivity_tensor": [[3.32, 0, -0.37], [0, 3.51, 0], [-0.37, 0, 3.84]], "born_charges_e": [{"site": "Zn", "mean": 2.21, "tensor": [[1.79, 0.02, -0.22], [0.02, 2.67, -0.03], [-0.21, -0.05, 2.16]]}, {"site": "Fe", "mean": 4.09, "tensor": [[3.97, -0.09, -0.6], [0.02, 3.52, 0.49], [-0.5, 0.47, 4.79]]}, {"site": "P", "mean": 3.83, "tensor": [[3.5, -0.03, -0.14], [0.08, 4.31, -0.07], [-0.36, 0.04, 3.68]]}, {"site": "O1", "mean": -2.34, "tensor": [[-1.77, 0, 1.18], [0, -1.86, 0], [1.16, 0, -3.39]]}, {"site": "O2", "mean": -1.94, "tensor": [[-1.41, -0.41, 0.57], [-0.44, -2.34, 0.79], [0.58, 0.75, -2.06]]}, {"site": "O3", "mean": -1.95, "tensor": [[-2.3, 0.36, -0.73], [0.42, -2.05, 0.24], [-0.67, 0.22, -1.5]]}, {"site": "O4", "mean": -1.95, "tensor": [[-2.33, 0.35, -0.72], [0.43, -2.06, 0.3], [-0.66, 0.32, -1.48]]}, {"site": "O5", "mean": -1.95, "tensor": [[-1.44, -0.37, 0.65], [-0.37, -2.2, 0.65], [0.66, 0.67, -2.2]]}], "infrared_active_frequencies_cm-1": [24, 56, 76, 78, 125, 127, 132, 163, 178, 201, 202, 214, 215, 220, 232, 254, 262, 284, 311, 313, 331, 354, 355, 355, 419, 472, 520, 520, 556, 564, 599, 606, 643, 646, 657, 677, 946, 950, 963, 970, 1014, 1036, 1043, 1068], "permittivity_that_each_adds": [0.0, 4.06, 0.0, 1.73, 0.03, 0.09, 0.0, 0.02, 0.52, 0.14, 0.24, 0.01, 0.71, 1.17, 1.14, 0.19, 0.11, 0.0, 0.59, 0.09, 0.0, 0.02, 0.02, 0.0, 0.01, 0.0, 0.04, 0.02, 0.03, 0.0, 0.24, 0.07, 0.5, 0.07, 0.06, 0.0, 0.21, 0.0, 0.0, 0.0, 0.04, 0.17, 0.12, 0.02], "other_optical_frequencies_cm-1": [548], "highest_polar_longitudinal_frequency_cm-1": 1144}, "structure": {"cell": {"a": 7.364, "b": 8.032, "c": 7.07, "beta": 117.69}, "sites": [["Zn", "4a", 0, 0.188, 0], ["Fe", "4a", 0.002, 0.495, 0.2713], ["P", "4a", 0.0026, 0.1402, 0.5211], ["O", "4a", 0.0026, 0.4178, 0.0199], ["O", "4a", 0.0228, 0.2494, 0.355], ["O", "4a", 0.1828, 0.0135, 0.6231], ["O", "4a", 0.3208, 0.4847, 0.9152], ["O", "4a", 0.4831, 0.2532, 0.1912]], "relaxed_in": "r²SCAN+U (U = 2.5 eV on Fe)", "starting_structure": "a calculated one from the Alexandria database"}, "ground_state": {"method": "r²SCAN+U", "program": "dft", "energy_above_hull_meV_per_atom": 38, "magnetic_order": "antiferromagnetic"}, "notes_on_the_results": {"notes": ["Of the 12.5 that the ions add to the mean permittivity, 4.06 comes from the vibration at 56 cm⁻¹ (kinetic energy 63% Zn, 22% Fe and 11% O), 1.73 from that at 78 cm⁻¹ (59% Zn and 24% O) and 1.17 from that at 220 cm⁻¹ (60% Fe and 33% O). The polar vibrations' mean frequency, weighted by what each adds and taken over inverse squares, is 86 cm⁻¹.", "The lowest optical vibration's kinetic energy is 57% Zn and 36% O, and the highest one's 61% O and 39% P.", "For comparison, the crystal was relaxed again and calculated wholly in PBEsol, with a U of 3.5 eV on Fe. Its volume there is 0.2% larger. Its gap on the k-mesh is then 1.94 eV. That gives a mean electronic permittivity of 4.44 and a static one of 16.7, with the lowest vibration at 25 cm⁻¹. That relaxation, and any run in PBEsol with phonons or Berry phases, count in this record's times, but not in its values."]}, "run_times": {"this_property": ["r²SCAN+U finite-difference Γ-point phonons with their ground state (32 atoms, 48 k-points, spin-polarised): 11 min on 16 vCPUs (AMD EPYC).", "r²SCAN+U single point with Berry-phase polarisation, 49 runs (32 atoms, 4×4×4 k-mesh, spin-polarised): 23 s to 2.7 min each on 16 vCPUs, summing to 47 min.", "HSE06 single point (32 atoms, 16 k-points, spin-polarised): 84 s on 16 vCPUs (Intel Xeon).", "HSE06 DFPT permittivity and Born charges with their ground state (32 atoms, 16 k-points, further k-points of its own for the field's response, spin-polarised): 12 min on 32 vCPUs (Intel Xeon).", "PBEsol+U single point (32 atoms, 36 k-points, spin-polarised): 68 s on 4 vCPUs (Intel Xeon).", "PBEsol+U single point (32 atoms, 120 k-points, spin-polarised): 57 s on 16 vCPUs (Intel Xeon).", "PBEsol+U relaxation (32 atoms, 36 k-points, spin-polarised, 8 steps): 31 s on 16 vCPUs (Intel Xeon).", "PBEsol+U single point with band energies, 2 runs (32 atoms, 120 k-points, spin-polarised): 24 s (bands at 23 k-points) and 84 s (bands at 75 k-points) on 16 vCPUs.", "PBEsol+U DFPT Γ-point phonons, permittivity and Born charges with their ground state (32 atoms, 48 k-points, further k-points of its own for the field's response, spin-polarised): 6.0 min on 16 vCPUs (Intel Xeon).", "Together these used 25 vCPU-hours."]}}